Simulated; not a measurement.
{"formula": "Hf2Al3", "space_group": "P4/m", "property": "optical response and colour of a metal", "method": {"name": "r²SCAN", "program": "dft", "known_error": "In our tests on 21 metals, its reflectance near 633 nm missed the measured one by 4 percentage points in the median, but by 19 to 28 in copper, TiN and AuAl₂, and in an earlier test by 38 in VN."}, "notes": ["The spectrum is that of independent particles, without local fields or spin–orbit coupling. The free electrons' damping isn't calculated, but taken as 0.1 eV. The transitions between bands are smeared by 0.1 eV, and their lifetimes, which would smooth peaks and dips, are left out.", "A reflectance is a flat surface's at normal incidence, and the colour is that of its mirror reflection in daylight. They and ε are means over polarisations. The film is free-standing and has that mean ε, and the sunlight is AM1.5G. The sphere is far smaller than the wavelength, and a value for a range is a mean over photon energy.", "The lowest plasmon is taken as the first energy at which ε₁ rises through zero with an ε₂ under 2, or under 5 if that zero is sharp. The strongest peak of energy loss can lie far higher. Over 8 eV ε₁ often grazes zero, so the plasmon can be many eV wide, and another zero could have counted. Its energy hasn't been tested against measurement."], "caution": "The crystal's structure or ground state is in some doubt; see the notes after the results.", "values": {"unscreened_plasma_energy_of_free_electrons_eV": 3.65, "least_unscreened_plasma_energy_over_polarisations_eV": 3.35, "polarisation_of_plasmon_and_onset": "across c", "lowest_plasmon_eV": 16.87, "interband_onset_eV": null, "reflectance_percent": {"450 nm": 50, "550 nm": 53, "633 nm": 54, "650 nm": 54}, "permittivity_at_633_nm": {"ε1": 2.2, "ε2": 23}, "interband_ε2": {"0.5 eV": 71, "0.75 eV": 47, "1 eV": 35, "1.25 eV": 30, "1.5 eV": 24, "2 eV": 23, "3 eV": 16, "5 eV": 11}, "colour_CIELAB": {"L*": 78, "a*": 0, "b*": 3, "C*": 3}, "sunlight_absorbed_by_an_opaque_piece_percent": 43, "daylight_through_a_10_nm_film_percent": 22, "width_of_hyperbolic_range_eV": 0.0, "absorption_of_a_small_sphere_in_water_um2_per_um3": {"400 to 700 nm": 13, "700 to 1350 nm": 5.1}, "mean_interband_ε2_from_800_to_2500_nm": 39}, "structure": {"cell": {"a": 6.571, "c": 4.17}, "sites": [["Hf", "4j", 0.1955, 0.3758, 0], ["Al", "1a", 0, 0, 0], ["Al", "1d", 0.5, 0.5, 0.5], ["Al", "4k", 0.1005, 0.6905, 0.5]], "relaxed_in": "r²SCAN", "starting_structure": "a guess, made by putting other elements into a structure that a learned potential had relaxed, and scaling its cell"}, "ground_state": {"method": "r²SCAN", "program": "dft", "energy_above_hull_meV_per_atom": 57, "magnetic_order": "none"}, "notes_on_the_results": {"notes": ["The free electrons' plasma energy is 3.65 eV (3.8 across c and 3.3 along c). The plasmon is given for light polarised across c, where the crystal conducts best. That polarisation's ε₁ first rises through zero at 1.44 eV, but with an ε₂ of 25 that is too damped to count as a plasmon. The lowest zero that is sharp, or has little loss, is the plasmon at 16.87 eV.", "For light polarised across c, the ε₂ of the transitions between bands is already over 1 at 0.3 eV, the lowest energy that is looked at, so no onset is given. A clear window, in which it stays under 1 just above the plasmon, is looked for only where the plasmon lies under 5 eV.", "At 633 nm, depending on the polarisation, it reflects 55% across c and 52% along c, a contrast of 3 points.", "The absorption of a small sphere of it in water has no strong, clear peak between 0.5 and 5 eV, but rises to 49 μm² per μm³ by 5 eV. The sphere's plasmon needs ε₁ near −3.5 and a small ε₂.", "From 0.55 eV to 1.34 eV, ε₁ is negative for one polarisation and positive for another, and that is the widest of several such stretches. But to count as hyperbolic it has to be larger in size than ε₂ in both, and no such range is 0.05 eV wide. Within that stretch it comes nearest at 1.04 eV, where ε is −7.8 + 35i across c and 7.9 + 37i along c.", "The remaining notes are on the crystal's structure and ground state.", "Another structure of this formula, one from the Materials Project in space group Fdd2, lies 37 meV per atom below the crystal."]}, "run_times": {"this_property": ["r²SCAN single point with independent-particle optics (10 atoms, 350 k-points, 175-point k-mesh for the optics, 135 bands, k·p interpolation between the k-points): 85 s on 4 vCPUs (Intel Xeon)."]}}